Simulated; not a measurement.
{"formula": "Ba2LaBiO6", "space_group": "I4/m", "property": "band gap", "method": {"name": "HSE06, without phonons or spin–orbit coupling, but for the values that name the coupling", "program": "dft", "known_error": "In our tests on 150 semiconductors to which it gave 1 to 4 eV, HSE06 missed the measured gap by 0.3 eV on average, and was up to about 1 eV too narrow in ionic ones."}, "notes": ["The change that spin–orbit coupling makes to the gap is from HSE06 made self-consistent with it.", "Coordinates of k are in the reciprocal axes of the conventional cell."], "values": {"band_gap_eV": 3.54, "gap_type": "indirect", "valence_top_at": "zone-boundary point k = (0.5, 0, 0.5)", "conduction_bottom_at": "zone-boundary point k = (0.5, 0.5, 0)", "least_direct_gap_eV": 3.78, "least_direct_gap_at": "zone-boundary point k = (0.5, 0.5, 0)", "band_gap_with_spin_orbit_eV": 3.51, "least_direct_gap_with_spin_orbit_eV": 3.83}, "measured": ["Measured on Ba2LaBiO6 (C2/m): band gap 1.6 eV (optical absorption).", "Measured on Ba2LaBiO6 (phase not stated): optical gap 1.77 eV (powder, square-root (indirect-type) extrapolation, diffuse reflectance).", "Measured on Ba2LaBiO6 (monoclinic double perovskite, C2/m): optical gap 1.77 eV (powder, diffuse reflectance).", "Measured on Ba2LaBiO6 (phase not stated): optical gap 1.77 eV (powder, diffuse reflectance)."], "structure": {"cell": {"a": 6.188, "c": 8.9}, "sites": [["Ba", "4d", 0, 0.5, 0.25], ["La", "2a", 0, 0, 0], ["Bi", "2b", 0, 0, 0.5], ["O", "4e", 0, 0, 0.2633], ["O", "8h", 0.2104, 0.3202, 0]], "relaxed_in": "r²SCAN", "starting_structure": "a calculated one from the Open Quantum Materials Database"}, "ground_state": {"method": "r²SCAN", "program": "dft", "energy_above_hull_meV_per_atom": 0, "band_gap_eV": 2.64, "band_gap_with_spin_orbit_eV": 2.63, "magnetic_order": "none"}, "run_times": {"this_property": ["HSE06 single point with band energies, 2 runs (10 atoms): 10 s (3×3×3 k-mesh, bands at 2 k-points) and 15 s (4×4×4 k-mesh, bands at 3 k-points) on 16 vCPUs (AMD EPYC).", "HSE06+SOC single point with band energies (10 atoms, 3×3×3 k-mesh, bands at 2 k-points): 58 s on 16 vCPUs (AMD EPYC).", "Together these used 22 vCPU-minutes."]}}